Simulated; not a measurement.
{"film": "amorphous In–Ga oxide (In:Ga = 3:1)", "defect": "an oxygen vacancy", "method": "Plane-wave PAW DFT in VASP 6.6.1, with the potentials In_d, Ga_d_GW, Zn, O and H, at 450 eV, in a periodic amorphous cell of about 72 metal atoms, made self-consistent at the one k-point (¼, ¼, ¼). Each run begins with a rough one in PBEsol, which in a charged cell gives a BRMIX warning, as it starts from neutral atoms. Every run is a single point at a structure that r²SCAN relaxed in our DFT code, in a cell that a learned potential had quenched. A defect's structure is a minimum from a search about one site. It needn't be the lowest there, nor its charge the stable one. The cell has one defect for about 100 O, and a uniform background cancels any charge. Its O are matched to the perfect film's by the least movement, which also names any vacant site, and a distance from the defect is from the nearest of that site and its H. r²SCAN and LAK are meta-GGAs, and HSE06 is a screened hybrid. A hyperfine coupling, as ESR or ENDOR sees it, is between the cell's one unpaired electron and a nucleus, with the atoms at rest, scalar relativity and no spin–orbit coupling. It has an isotropic (Fermi contact) part and a dipolar one, and its principal values include both. The core's polarisation is included for O, and left out for the metals. The nuclear g-factors are 5.586 for ¹H, −0.758 for ¹⁷O, 1.231 for ¹¹⁵In, 1.344 for ⁶⁹Ga and 0.350 for ⁶⁷Zn, from PySCF's table. An atom's spin is that within its own sphere, so the atoms' spins add up to less than one, and H's small sphere holds only about 37% of a neutral H atom's. The spread is the share of the atoms over which the spin lies, by the participation ratio of their spins' sizes. The pattern's standard deviation is that in field of all the ESR lines together, resolved splittings included, from the couplings of all the cell's In, Ga and H, taken as those isotopes, over all directions, at a g of 2 and in a much greater field. It isn't one line's width, and where one nucleus gives most of it, ESR may see separate lines. In, Ga and Zn count as bonded to O within 2.65, 2.35 and 2.5 Å, and to H within 2.45, 2.2 and 2.25, and H to O within 1.3.", "film's_making": "The film is modelled by 8 cubic, periodic and stoichiometric cells of 180 atoms, with no surface and no hydrogen of their own. A learned potential cooled each from a melt, at 10 K/ps from 1,900 to 700 K, at no pressure. r²SCAN relaxed the cells to zero pressure, though a cube keeps a shear stress of about 1 GPa, and aged them: it put a vacancy (neutral, and +2) or a proton at each O, or a hydride beside each metal atom, relaxed, undid that and relaxed again, and kept any form that was over 0.04 eV lower with no O–O or metal–metal bond. A wider search can still find lower ones. A sputtered or ALD film isn't made so, and its structure may differ.", "known_errors": "Such a form is almost never the stable one, and many sites have none. Of about 2,100, 99% lay over the mean of the two neighbouring charges in HSE06, and a neutral H atom by 1.7 to 3.2 eV. In eight small radicals in r²SCAN, each element's largest principal values were on average within 3% of those of PySCF with all electrons. In another, whose spin lies in a p orbital of O, r²SCAN's isotropic part there was 50% too large, and HSE06's 4%. At a Zn with spin in its d shell, the core's term that is left out can exceed the isotropic coupling. In six defects' cells in r²SCAN, four k-points moved the largest isotropic coupling by at most 3%, though in three the gap closed, so a larger cell, which wasn't tried, might not hold the electron so. LAK's and HSE06's values are at r²SCAN's structure, and would differ at their own. No second code has repeated a film.", "lab_check": "Against the largest principal values at ten nuclei, of interstitial Zn in ZnSe, H in CaF₂, muonium in MgO and the radicals ZnH, GaO and InO, HSE06's median miss was 5%, with eight within 30%, which passes our bars of 15% and three quarters. r²SCAN's was 5%, and LAK's 6%. But the only Ga and In among them, in GaO and InO, were 46 and 68% too small in HSE06, 30 and 44% in r²SCAN, and 10 and 12% in LAK. We found no measured coupling of a vacancy, or in a film.", "series": "Hyperfine couplings: oxygen vacancies in amorphous In–Ga oxide (In:Ga = 3:1)", "cell": {"name": "cell 1, site 98", "atoms_with_no_defect": "In54 Ga18 O108", "side_Å": 13.27, "film's_density_g/cm³": 6.51}, "charge": "+1", "metals_about_the_vacant_site_in_the_perfect_film": "In2Ga", "atoms_within_4_Å_of_the_defect_or_described_below,_by_their_numbers_in_this_cell,_xyz_in_Å": "the vacant site: 0.00 0.00 0.00; Ga 64: -1.25 1.28 0.80; In 21: 1.22 -1.91 0.49; In 29: 0.78 0.78 -2.12; O 88: 2.15 -0.32 1.34; O 108: 0.30 2.55 -0.89; O 102: -2.33 -0.09 1.56; O 170: 1.38 -1.96 -1.53; O 128: -0.21 2.04 2.08; O 169: -1.25 0.50 -2.59; Ga 66: 1.25 0.89 2.49; O 178: -0.20 -2.90 1.57; O 113: 2.83 0.48 -1.66; O 145: -2.43 2.35 -0.02; O 177: 0.33 -0.51 3.39; In 52: -1.37 -1.53 2.82; O 79: 2.61 2.14 1.38; In 20: -3.11 1.42 -1.92; In 36: 3.86 0.60 0.47; In 49: -4.30 3.06 0.63", "about_this_form": ["In r²SCAN this form's highest filled level lies over the conduction edge or within 0.6 eV of it, so in a larger cell the band may take its electrons."], "electrons": "one more than O²⁻, OH⁻, H⁻ and H₂ need", "spin's_spread": {"r²SCAN": 0.102, "LAK": 0.087, "HSE06": 0.081}, "atom_with_the_most_spin_in_its_sphere": {"r²SCAN": "Ga 64", "LAK": "Ga 64", "HSE06": "Ga 64"}, "nuclei,_which_are_any_H_and_the_atoms_with_the_most_spin_or_contact_density": [{"nucleus": "⁶⁹Ga of atom 64", "neighbours": "O at 1.80, 1.81 and 1.90 Å; nearest metal Ga at 3.03 Å", "from_the_defect_Å": 1.95, "in_the_perfect_film": "O at 1.82, 1.83, 1.84 and 1.92 Å; nearest metal Ga at 2.98 Å", "moved_from_there_Å": 0.17, "spin_in_s,_p_and_d": {"r²SCAN": "0.058 0.058 0.005", "LAK": "0.063 0.062 0.005", "HSE06": "0.061 0.060 0.007"}, "isotropic_coupling_MHz": {"r²SCAN": 1136, "LAK": 1250, "HSE06": 1170}, "principal_values_MHz": {"r²SCAN": [1097, 1099, 1213], "LAK": [1203, 1206, 1341], "HSE06": [1129, 1130, 1251]}}, {"nucleus": "¹⁷O of atom 102", "neighbours_(and_how_many_O_each_metal_has)": "Ga at 1.90 Å (3 O), In at 2.14 Å (5 O), In at 2.23 Å (6 O), In at 2.49 Å (6 O)", "from_the_defect_Å": 2.81, "in_the_perfect_film": "Ga at 1.92 Å (4 O), In at 2.13 Å (5 O), In at 2.22 Å (6 O), In at 2.33 Å (6 O)", "moved_from_there_Å": 0.17, "spin_in_s,_p_and_d": {"r²SCAN": "0.007 0.028 0.000", "LAK": "0.008 0.037 0.000", "HSE06": "0.008 0.027 0.000"}, "isotropic_coupling_MHz": {"r²SCAN": -66.9, "LAK": -70.0, "HSE06": -72.7}, "principal_values_MHz": {"r²SCAN": [-61.2, -61.5, -77.9], "LAK": [-63.2, -63.5, -83.2], "HSE06": [-66.6, -67.0, -84.3]}}, {"nucleus": "¹⁷O of atom 128", "neighbours_(and_how_many_O_each_metal_has)": "Ga at 1.81 Å (3 O), Ga at 1.90 Å (5 O), In at 2.28 Å (6 O)", "from_the_defect_Å": 2.92, "in_the_perfect_film": "Ga at 1.83 Å (4 O), Ga at 1.92 Å (5 O), In at 2.22 Å (6 O)", "moved_from_there_Å": 0.08, "spin_in_s,_p_and_d": {"r²SCAN": "0.004 0.027 0.000", "LAK": "0.004 0.031 0.000", "HSE06": "0.005 0.027 0.000"}, "isotropic_coupling_MHz": {"r²SCAN": -38.2, "LAK": -39.8, "HSE06": -41.8}, "principal_values_MHz": {"r²SCAN": [-32.3, -32.6, -49.7], "LAK": [-33.5, -33.9, -51.9], "HSE06": [-35.6, -35.9, -53.9]}}, {"nucleus": "¹¹⁵In of atom 29", "neighbours": "O at 2.10, 2.12, 2.13 and 2.20 Å; nearest metal Ga at 3.13 Å", "from_the_defect_Å": 2.39, "in_the_perfect_film": "O at 2.14, 2.17, 2.17, 2.18 and 2.18 Å; nearest metal Ga at 3.25 Å", "moved_from_there_Å": 0.23, "spin_in_s,_p_and_d": {"r²SCAN": "0.016 0.006 0.003", "LAK": "0.015 0.005 0.003", "HSE06": "0.019 0.007 0.003"}, "isotropic_coupling_MHz": {"r²SCAN": 481, "LAK": 419, "HSE06": 536}, "principal_values_MHz": {"r²SCAN": [472, 474, 498], "LAK": [409, 411, 439], "HSE06": [524, 526, 557]}}, {"nucleus": "¹¹⁵In of atom 21", "neighbours": "O at 2.02, 2.03, 2.04 and 2.06 Å; nearest metal Ga at 3.42 Å", "from_the_defect_Å": 2.32, "in_the_perfect_film": "O at 2.05, 2.08, 2.11, 2.14 and 2.14 Å; nearest metal Ga at 3.26 Å", "moved_from_there_Å": 0.19, "spin_in_s,_p_and_d": {"r²SCAN": "0.006 0.003 0.002", "LAK": "0.005 0.001 0.003", "HSE06": "0.008 0.004 0.003"}, "isotropic_coupling_MHz": {"r²SCAN": 198, "LAK": 153, "HSE06": 215}, "principal_values_MHz": {"r²SCAN": [191, 191, 210], "LAK": [145, 146, 168], "HSE06": [207, 208, 231]}}, {"nucleus": "¹¹⁵In of atom 49", "neighbours": "O at 2.03, 2.03, 2.10 and 2.13 Å; nearest metal Ga at 3.12 Å", "from_the_defect_Å": 5.31, "in_the_perfect_film": "O at 2.02, 2.03, 2.08 and 2.09 Å; nearest metal Ga at 3.16 Å", "moved_from_there_Å": 0.15, "spin_in_s,_p_and_d": {"r²SCAN": "0.007 0.001 0.001", "LAK": "0.006 0.001 0.001", "HSE06": "0.007 0.001 0.001"}, "isotropic_coupling_MHz": {"r²SCAN": 212, "LAK": 174, "HSE06": 190}, "principal_values_MHz": {"r²SCAN": [210, 211, 215], "LAK": [172, 172, 178], "HSE06": [188, 189, 194]}}], "ESR_pattern's_standard_deviation_mT": {"whole": {"r²SCAN": 85.7, "LAK": 77.5, "HSE06": 87.3}, "without_the_nucleus_that_adds_most": {"r²SCAN": 70.0, "LAK": 59.2, "HSE06": 67.8}}, "run_times": ["r²SCAN single point with spin, and hyperfine couplings, in VASP (179 atoms): 3,294 s on 16 vCPUs (AMD EPYC).", "LAK single point with spin, and hyperfine couplings, in VASP (179 atoms): 2,589 s on 16 vCPUs (Intel Xeon).", "HSE06 single point with spin, and hyperfine couplings, in VASP (179 atoms): 4,182 s on 32 vCPUs (AMD EPYC)."]}